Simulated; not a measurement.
{"formula": "Ag2InAlTe4", "space_group": "I-4", "property": "point defect", "of": {"defect": "In vacancy"}, "method": {"name": "HSE06 supercell at one k-point, with the atoms held where r²SCAN+rVV10 left them after a search in PBEsol, and corrected for its size", "program": "VASP 6.6.1, with our DFT code for the band gap and the permittivities, and pydefect 0.10.1 for the correction", "known_error": "This sort of defect wasn't checked systematically, but donors' levels deeper than 0.1 eV were 0.3 eV from measured ones on average, and anion vacancies' 0.5 eV."}, "notes": ["Charges from +3 to −3 were calculated, in a supercell of 48 atoms whose images lie 11.9 Å apart. There, at one mean-value k-point, away from Γ, VASP relaxed 35 defect structures with PBEsol, and then, with r²SCAN+rVV10, the best at each charge that the defect held. A relaxation stops, often at its first step in the second functional, once it is predicted to gain under 4 meV more in the first or 8 meV in the second, and that gain is counted. One that runs out of steps may have up to 50 meV left. The size correction (after Kumagai and Oba) uses a static permittivity of 10.6 to 10.9 by axis.", "The remaining notes are on the crystal's structure and ground state.", "r²SCAN+rVV10 puts Cu's and Ag's filled d levels too high, so such a compound's gap is typically 0.6 to 1.1 eV too narrow, and can close.", "With spin–orbit coupling a gap in r²SCAN+rVV10 is usually too narrow, so it needn't be nearer the real one than the gap without."], "caution": "Some of these results are doubtful; see the notes after them.", "values": {"host_band_gap_eV": 1.52, "stable_charges": null, "transition_levels": [{"charges": "+2/0", "above_valence_band_eV": null, "below_conduction_band_eV": null}, {"charges": "0/-1", "above_valence_band_eV": null, "below_conduction_band_eV": null}, {"charges": "-1/-2", "above_valence_band_eV": null, "below_conduction_band_eV": null}, {"charges": "-2/-3", "above_valence_band_eV": 1.0, "below_conduction_band_eV": 0.52}]}, "structure": {"cell": {"a": 6.407, "c": 12.401}, "sites": [["Ag", "2a", 0, 0, 0], ["Ag", "2c", 0, 0.5, 0.25], ["In", "2b", 0, 0, 0.5], ["Al", "2d", 0, 0.5, 0.75], ["Te", "8g", 0.2374, 0.2584, 0.8693]], "relaxed_in": "r²SCAN+rVV10", "starting_structure": "a calculated one, made by putting other elements into a structure from the Materials Project or the Crystallography Open Database and relaxing it with the learned potential PET-OMat"}, "ground_state": {"method": "r²SCAN+rVV10", "program": "our DFT code", "energy_above_hull_meV_per_atom": 0, "magnetic_order": "none"}, "notes_on_the_results": {"notes": ["VASP then ran HSE06 on seven of the defect's structures and on the perfect cell, with the atoms held. Those are the states that were stable in r²SCAN or might become so, and the hybrid hasn't tested any other charge. The valence-band top is the perfect cell's highest level, moved by r²SCAN's step from its k-point to the true top, and the gap of 1.5 eV is HSE06's by our DFT code. These values leave out spin–orbit coupling, which narrows the ground state's gap by 0.18 eV.", "The study in r²SCAN has these doubts. At a charge of −1 the search missed a lower structure, that of the next charge, so its energy and levels aren't settled. That charge may be the lowest in mid-gap, so the energy there isn't settled. With the Fermi level at the conduction-band bottom, Ag on In's site and a distant vacancy of Ag together cost 1.0 eV less, so there this vacancy may turn into such a pair. The hybrid ran only on its structures, so a level beside a charge of −1 isn't settled here either.", "At a charge of +1 it was run only without spin, between two states that have spin. So a lower state there may have been missed, and the level that skips it isn't settled.", "As the Fermi level rises through the gap, the defect's charge seems to go from +2 to 0, then −1, then −2, then −3. (+2/0) isn't settled, and came out 0.02 eV above the valence-band top and 1.50 eV below the conduction-band bottom. It takes more than one electron at once (negative U), and there the charge +1 lies 0.15 eV higher. (0/−1) isn't settled, and came out 0.33 eV above the valence-band top and 1.19 eV below the conduction-band bottom. (−1/−2) isn't settled, and came out 0.86 eV above the valence-band top and 0.67 eV below the conduction-band bottom. (−2/−3) lies 1.00 eV above the valence-band top and 0.52 eV below the conduction-band bottom.", "Counting from the valence-band top, the study from r²SCAN+rVV10's energies, in the same gap, has (0/−1) at 0.45 eV; (−1/−2) at 0.78 eV; (−2/−3) at 0.84 eV. Not all of that study's levels are settled.", "At a charge of −3, its 4 nearest Te (at first 2.80 Å away) move about 0.35 Å inwards. At a charge of −2, with one unpaired electron and 47% of the atoms' spin on two Te, its 4 nearest Te (at first 2.80 Å away) move about 0.3 Å inwards. At a charge of −1, its 4 nearest Te (at first 2.80 Å away) move by 0.3 to 0.7 Å inwards, and two Te have formed a bond of 2.90 Å. At a charge of 0, with one unpaired electron and 56% of the atoms' spin on two Te, its 4 nearest Te (at first 2.80 Å away) move by 0.2 to 0.7 Å inwards, and two Te have formed a bond of 2.90 Å. At a charge of +2, with one unpaired electron and 82% of the atoms' spin on four Te, one Te atom nearby moves 2.9 Å, into the empty site, and then has 3 Te at 2.90 to 2.97 Å.", "At a charge of 0 and −1 at least one starting structure didn't settle, or rearranged the whole cell, and is left out. At a charge of −1 or above, the vacancy's holes can bond the anions around it in many ways. So further starting structures brought those anions together, or moved one towards the empty site. The most promising new structures, if any, were also relaxed in r²SCAN+rVV10, and count where it finds them clearly lower. A still lower one isn't ruled out. That near the valence-band top, and at so high a charge, (+2/0) may not lie in the gap at all, given the error of the correction for the cell's size.", "At a charge of +2 it has in effect become Te on In's site beside a vacancy of Te. No barrier to that change was calculated, so a plain vacancy may persist, with other levels. Only the nearest neighbours are listed, so longer bonds may be left out."]}, "run_times": {"this_property": ["Our DFT code, r²SCAN single point, 2 runs (8 atoms): 15 s (36 k-points) and 30 s (144 k-points) on 4 vCPUs (Intel Xeon).", "Our DFT code, r²SCAN single point with band energies, 3 runs (8 atoms): from 8 s (36 k-points, bands at 3 k-points) to 37 s (36 k-points, bands at 49 k-points) on 4 vCPUs, summing to 64 s.", "Our DFT code, HSE06 single point with band energies (8 atoms, 75 k-points, bands at 3 k-points): 99 s on 16 vCPUs (AMD EPYC).", "Our DFT code, r²SCAN DFPT Γ-point phonons, permittivity and Born charges with their ground state (8 atoms, 5×5×5 k-mesh, 7×7×7 k-mesh for the density and further k-points of its own for the field's response): 2.3 min on 16 vCPUs (AMD EPYC).", "pydefect, finite-size charge corrections, 47 runs: 2 to 4 s each on 4 vCPUs (AMD EPYC), summing to 2.1 min.", "Its runs, timed or not, include those on the perfect crystal, and the semilocal search for the defect's structures."]}}